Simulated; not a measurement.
{"formula": "TaSn2", "space_group": "I4/mcm", "property": "Mössbauer parameters", "of": {"nucleus": "119Sn"}, "method": {"name": "r²SCAN", "program": "dft", "known_error": "In our tests its isomer shifts missed 27 measured ones by 0.12 mm/s on average, and its splittings were typically a quarter off, and too large for tin(II)."}, "notes": ["The parameters are for atoms at rest. Velocities are for the γ ray of 23.87 keV. The splitting has the sign of eQVzz, for the excited level's tabulated quadrupole moment Q of −132 mb (Stone, IAEA, INDC(NDS)-0833, 2021).", "The isomer shift is against CaSnO₃ or SnO₂, from the density at the nucleus by a straight line that is fitted to the measured shifts of 27 sites. How well it ranks similar crystals hasn't been tested.", "Spin–orbit coupling is left out, which can move the gradients at and beside Ta and Sn. In our tests it moved some heavy elements' by next to nothing, and Bi's in Bi₂Se₃ by over half.", "The remaining notes are on the crystal's structure and ground state.", "r²SCAN puts grey tin, the reference for Sn, about 0.1 eV per atom too far below white tin, the metal (against the real difference in Mehl et al., arXiv:2010.07168). So a metal's formation energy can be about 0.1 eV too high for each Sn atom, as our fit to measured intermetallics also finds, with a wide scatter. That changes its energy above the hull only where elemental Sn is a competing phase."], "values": {"sites": {"Sn": {"isomer_shift_mm_per_s": 2.02, "quadrupole_splitting_mm_per_s": 2.05, "Vzz_1e21_V_per_m2": -24.4, "asymmetry": 0.28, "Vzz_axis": "at right angles to c"}}}, "structure": {"cell": {"a": 6.942, "c": 5.551}, "sites": [["Ta", "4a", 0, 0, 0.25], ["Sn", "8h", 0.159, 0.659, 0]], "relaxed_in": "r²SCAN", "starting_structure": "a calculated one from the Alexandria database"}, "ground_state": {"method": "r²SCAN", "program": "dft", "energy_above_hull_meV_per_atom": 81, "magnetic_order": "none"}, "notes_on_the_results": {"notes": ["By Löwdin's projections, Sn's valence shell holds 1.44 s and 2.63 p electrons, of which the p orbital along the axis of Vzz holds 1.05 electrons, and the two across it 0.79 each on average. These counts move charge from anions to cations, so they compare only between sites with like neighbours, and to about 0.03 electron. In our tests such counts followed large changes of a gradient, but not always those of about 10%. In a few test crystals an s electron was worth about +3.6 mm/s of shift, and a p electron −0.4.", "The remaining notes are on the crystal's structure and ground state.", "Another structure of this formula, a measured one (COD 1527604) in space group Fddd, lies 34 meV per atom below the crystal."]}, "run_times": {"this_property": ["r²SCAN single point with electric field gradients (6 atoms, 2,916 k-points): 7 s on 16 vCPUs (AMD EPYC).", "r²SCAN single point with electric field gradients (6 atoms, 1,372 k-points): 13 s on 4 vCPUs (AMD EPYC).", "r²SCAN single point (6 atoms, 9×9×9 k-mesh): 15 s on 4 vCPUs (AMD EPYC).", "Together these used 3.7 vCPU-minutes."]}}